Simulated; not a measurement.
{"formula": "LiNpSn2Cl8", "space_group": "P-1", "property": "Mössbauer parameters", "of": {"nucleus": "237Np"}, "method": {"name": "r²SCAN", "program": "dft", "known_error": "In our tests its isomer shifts missed 6 measured ones by 6 mm/s on average, of a range of 92."}, "notes": ["The parameters are for atoms at rest. They are calculated with harder PAW data than usual. Velocities are for the γ ray of 59.54 keV. They are calculated without the U, on the structure and in the magnetic order that r²SCAN+U gave. The coupling is eQVzz, for the ground level's tabulated quadrupole moment Q of +3886 mb (Stone, IAEA, INDC(NDS)-0833, 2021).", "The isomer shift is against NpAl₂, from the density at the nucleus by a straight line that is fitted to the measured shifts of 6 sites. So few sites, of which only one is in a metal, make the known error itself unsure. The one of Np(VI) was missed by 16 mm/s when it was left out of the fit. We haven't compared this nucleus's calculated couplings with measured ones.", "Spin–orbit coupling is left out, which can move the gradients at and beside Np and Sn. In our tests it moved some heavy elements' by next to nothing, and Bi's in Bi₂Se₃ by over half.", "The gradients are those of the magnetic state, whose order, uneven filling of the orbitals or slight distortion can give a site a gradient or an asymmetry that the structure's symmetry forbids.", "The remaining notes are on the crystal's structure and ground state.", "The ground state's moments on neptunium are the spins alone, without the orbital moments that spin–orbit coupling brings. The real moments on neptunium, and their order, may be quite different, or they may vanish.", "With spin–orbit coupling a gap in r²SCAN+U is usually too narrow, so it needn't be nearer the real one than the gap without.", "r²SCAN+U can choose the wrong magnetic order, or give one to a crystal that really has none."], "caution": "The crystal's structure or ground state is in some doubt; see the notes after the results.", "structure": {"cell": {"a": 6.401, "b": 6.322, "c": 8.674, "alpha": 91.33, "beta": 87.12, "gamma": 91.03}, "sites": [["Li", "1a", 0, 0, 0], ["Np", "1b", 0, 0, 0.5], ["Sn", "2i", 0.4986, 0.5185, 0.7649], ["Cl", "2i", 0.1632, 0.8428, 0.7628], ["Cl", "2i", 0.2839, 0.8543, 0.2688], ["Cl", "2i", 0.2412, 0.3573, 0.5456], ["Cl", "2i", 0.2587, 0.3389, 0.9704]], "relaxed_in": "r²SCAN+U (U = 1 eV on Np)", "starting_structure": "a calculated one from the Alexandria database"}, "values": {"sites": {"Np": {"isomer_shift_mm_per_s": 31, "quadrupole_coupling_mm_per_s": null}}}, "ground_state": {"method": "r²SCAN+U", "program": "dft", "energy_above_hull_meV_per_atom": 68, "magnetic_order": "ferromagnetic", "kind_of_order_is_decided_in_this_method": false}, "notes_on_the_results": {"notes": ["At Np the calculation gives a quadrupole coupling eQVzz of −43.50 mm/s, from Vzz = −22.2 at 64° to its shortest bond (to Cl) and η = 0.84, with Vzz in 10²¹ V/m².", "No quadrupole coupling is given as a value, since the f shell may be partly filled, and this calculation can't be relied on for which of its orbitals are filled.", "No hyperfine field is given, since at Np it usually comes mostly from the 5f electrons' orbital moment, which needs spin–orbit coupling.", "The remaining notes are on the crystal's structure and ground state.", "The crystal's relaxation moved far from the starting structure.", "The magnetic order is undecided, since the lowest states are too close to rank with confidence.", "The gap depends on the order: in r²SCAN+U and on the same k-points, another state, with opposed spins and no net moment, has a gap that is 0.08 eV wider.", "The electrons with a U may settle in several states, and this is the lowest that a search found in this cell."]}, "run_times": {"this_property": ["r²SCAN single point (12 atoms, 32 k-points, spin-polarised): 2.0 min on 4 vCPUs (Intel Xeon).", "r²SCAN single point (12 atoms, 108 k-points, spin-polarised): 75 s on 16 vCPUs (Intel Xeon).", "r²SCAN single point with electric field gradients (12 atoms, 108 k-points, spin-polarised, 800 eV cutoff): 3.4 min on 16 vCPUs (Intel Xeon).", "Together these used 83 vCPU-minutes."]}}